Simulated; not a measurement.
{"series": "Guests at the coincidence interface of Rh(111) with N-terminated wurtzite AlN(000-1)", "what_changes": "the guest", "about": "These values are gathered from the members' own records, and the series may have further members that aren't given here. A pair of members is compared in the methods that have both. The methods disagree on it if two put it in opposite orders, each by more than any stated margin, and it's otherwise too close to tell if one is within that margin. Signs are counted likewise. A percentage is null where the mean size is within the margin. Agreement between methods doesn't show that they're right.", "quantities": [{"quantity": "segregation energy, in eV: the guest's lowest form at the interface less its lowest in the bulk, so negative where it's bound", "methods_and_checks": [{"for": ["H", "B", "C", "N", "O", "F", "Al", "P", "S", "Cl", "Ti", "Ni", "Cu", "Mo", "Ru", "Ta", "W"], "about": "r²SCAN relaxations, from a learned potential's search, with the other methods as single points on those structures, scaled to their own lattices. They're at 0 K, with one guest in a small periodic cell. In our tests on 6 cases at interfaces, twice the area moved the lowest segregation energy by 0.04 eV on average (8% of the mean size, and at most 0.11 eV), and the change in the work of separation by 0.07 eV on average (8% of the mean size, and at most 0.18 eV). Harder searches on other potentials found a form over 0.05 eV lower, in the bulk or at the interface, in none of 20 random cases, and on the faces in 4 of 20. None of those tests had a compound wire or SiO2. Too few measurements could be compared to pass or fail our segregation energies at interfaces. Against the only one, a loosely measured enthalpy at Al's interface with Al₂O₃, r²SCAN bound the guest too weakly, by 57% of the measured size."}, {"for": ["Mn", "Co"], "about": "r²SCAN relaxations, from a learned potential's search, with the other methods as single points on those structures, scaled to their own lattices. They're at 0 K, with one guest in a small periodic cell. In our tests on 6 cases at interfaces, twice the area moved the lowest segregation energy by 0.04 eV on average (8% of the mean size, and at most 0.11 eV), and the change in the work of separation by 0.07 eV on average (8% of the mean size, and at most 0.18 eV). Harder searches on other potentials found a form over 0.05 eV lower, in the bulk or at the interface, in none of 20 random cases, and on the faces in 4 of 20. None of those tests had a compound wire or SiO2. Too few measurements could be compared to pass or fail our segregation energies at interfaces. Against the only one, a loosely measured enthalpy at Al's interface with Al₂O₃, r²SCAN bound the guest too weakly, by 57% of the measured size."}], "members": [{"member": "H", "note": "In PBEsol, at the interface, there's no value. Another form or spin state lies over 0.05 eV below r²SCAN's lowest there, in that method.", "r²SCAN": -0.09, "RPBE": -0.13}, {"member": "B", "r²SCAN": -0.4, "PBEsol": -0.25, "RPBE": -0.36}, {"member": "C", "r²SCAN": -0.43, "PBEsol": -0.28, "RPBE": -0.4}, {"member": "N", "r²SCAN": -0.63, "PBEsol": -0.29, "RPBE": -0.6}, {"member": "O", "r²SCAN": -1.32, "PBEsol": -1.38, "RPBE": -1.38}, {"member": "F", "r²SCAN": -1.73, "PBEsol": -1.75, "RPBE": -1.64}, {"member": "Al", "r²SCAN": -0.25, "PBEsol": -0.31, "RPBE": -0.29}, {"member": "P", "r²SCAN": -1.67, "PBEsol": -1.39, "RPBE": -1.64}, {"member": "S", "r²SCAN": -1.76, "PBEsol": -1.64, "RPBE": -1.66}, {"member": "Cl", "r²SCAN": -1.66, "PBEsol": -1.62, "RPBE": -1.55}, {"member": "Ti", "r²SCAN": -0.98, "PBEsol": -1.12, "RPBE": -0.88}, {"member": "Mn", "r²SCAN": -0.59, "PBEsol": -0.38, "RPBE": -0.41}, {"member": "Co", "r²SCAN": -0.32, "PBEsol": -0.27, "RPBE": -0.28}, {"member": "Ni", "r²SCAN": -0.37, "PBEsol": -0.34, "RPBE": -0.33}, {"member": "Cu", "r²SCAN": -0.51, "PBEsol": -0.54, "RPBE": -0.5}, {"member": "Mo", "r²SCAN": -0.24, "PBEsol": -0.25, "RPBE": -0.23}, {"member": "Ru", "r²SCAN": -0.08, "PBEsol": -0.09, "RPBE": -0.08}, {"member": "Ta", "r²SCAN": -0.69, "PBEsol": -0.89, "RPBE": -0.58}, {"member": "W", "r²SCAN": -0.27, "PBEsol": -0.28, "RPBE": -0.26}], "agreement": {"margin": 0.05, "RPBE against r²SCAN": {"on_each_member's_sign": {"agree": 19, "disagree": 0}, "on_each_pair's_order": {"agree": 151, "disagree": 1, "too_close_to_tell": 19}, "mean_difference": 0.0416, "mean_absolute_difference_as_percent_of_the_mean_size": 7.6, "mean_absolute_difference_in_changes_between_members_as_percent_of_their_mean_size": 10.5}, "PBEsol against r²SCAN": {"on_each_member's_sign": {"agree": 18, "disagree": 0}, "on_each_pair's_order": {"agree": 119, "disagree": 4, "too_close_to_tell": 30}, "mean_difference": 0.0461, "mean_absolute_difference_as_percent_of_the_mean_size": 13.7, "mean_absolute_difference_in_changes_between_members_as_percent_of_their_mean_size": 24.4}}}, {"quantity": "change in the ideal work of separation, in eV for each guest, when the interface is parted into two free faces, with the guest on the face of the wire", "methods_and_checks": [{"for": ["H", "B", "C", "N", "F", "P", "S", "Cl", "Ti", "Ni", "Cu", "Mo", "Ru", "Ta", "W"], "about": "r²SCAN relaxations, from a learned potential's search, with the other methods as single points on those structures, scaled to their own lattices. They're at 0 K, with one guest in a small periodic cell. In our tests on 6 cases at interfaces, twice the area moved the lowest segregation energy by 0.04 eV on average (8% of the mean size, and at most 0.11 eV), and the change in the work of separation by 0.07 eV on average (8% of the mean size, and at most 0.18 eV). Harder searches on other potentials found a form over 0.05 eV lower, in the bulk or at the interface, in none of 20 random cases, and on the faces in 4 of 20. None of those tests had a compound wire or SiO2. This sort missed its lab check, of the sign of a guest's effect on adhesion. With the guest in the lowest form that counted on either face, r²SCAN (in some cases r²SCAN+rVV10) had the right sign in 12 of 13 cases where it lowers a measured adhesion, and in 6 of 11 where it raises one (3 of 11 before we found values on oxides' faces unsound, and stopped counting them). With the guest kept on the wire's face those were 9 of 13 and 9 of 11. Most of the measurements are loose, and a bare face can be far more reactive than a real one."}, {"for": ["Mn", "Co"], "about": "r²SCAN relaxations, from a learned potential's search, with the other methods as single points on those structures, scaled to their own lattices. They're at 0 K, with one guest in a small periodic cell. In our tests on 6 cases at interfaces, twice the area moved the lowest segregation energy by 0.04 eV on average (8% of the mean size, and at most 0.11 eV), and the change in the work of separation by 0.07 eV on average (8% of the mean size, and at most 0.18 eV). Harder searches on other potentials found a form over 0.05 eV lower, in the bulk or at the interface, in none of 20 random cases, and on the faces in 4 of 20. None of those tests had a compound wire or SiO2. This sort missed its lab check, of the sign of a guest's effect on adhesion. With the guest in the lowest form that counted on either face, r²SCAN (in some cases r²SCAN+rVV10) had the right sign in 12 of 13 cases where it lowers a measured adhesion, and in 6 of 11 where it raises one (3 of 11 before we found values on oxides' faces unsound, and stopped counting them). With the guest kept on the wire's face those were 9 of 13 and 9 of 11. Most of the measurements are loose, and a bare face can be far more reactive than a real one."}], "members": [{"member": "H", "note": "In PBEsol, at the interface, there's no value. Another form or spin state lies over 0.05 eV below r²SCAN's lowest there, in that method. In r²SCAN, PBEsol and RPBE, on the faces, the cell without the guest is magnetic, and the guest can change its moments. ", "r²SCAN": -0.77, "RPBE": -0.62}, {"member": "B", "note": "In r²SCAN, PBEsol and RPBE, on the faces, the cell without the guest is magnetic, and the guest can change its moments. ", "r²SCAN": 0.07, "PBEsol": -0.05, "RPBE": 0.11}, {"member": "C", "note": "In r²SCAN, PBEsol and RPBE, on the faces, the cell without the guest is magnetic, and the guest can change its moments. ", "r²SCAN": -0.32, "PBEsol": -0.37, "RPBE": -0.22}, {"member": "N", "note": "In r²SCAN, PBEsol and RPBE, on the faces, the cell without the guest is magnetic, and the guest can change its moments. ", "r²SCAN": -1.59, "PBEsol": -1.93, "RPBE": -1.56}, {"member": "F", "note": "A form on the faces that relaxed about 1.7 eV lower isn't counted, since in it the guest has sunk into the other material, or displaced one of its atoms. A form on the AlN that relaxed about 2.0 eV lower than the one given there isn't counted, since in it the guest has sunk into the other material, or displaced one of its atoms. In r²SCAN, PBEsol and RPBE, on the faces, the cell without the guest is magnetic, and the guest can change its moments. ", "r²SCAN": -1.98, "PBEsol": -2.2, "RPBE": -1.96}, {"member": "P", "note": "In r²SCAN, PBEsol and RPBE, on the faces, the cell without the guest is magnetic, and the guest can change its moments. ", "r²SCAN": -0.22, "PBEsol": -0.33, "RPBE": -0.16}, {"member": "S", "note": "In r²SCAN, PBEsol and RPBE, on the faces, the cell without the guest is magnetic, and the guest can change its moments. ", "r²SCAN": -1.75, "PBEsol": -1.82, "RPBE": -1.67}, {"member": "Cl", "note": "In r²SCAN, PBEsol and RPBE, on the faces, the cell without the guest is magnetic, and the guest can change its moments. ", "r²SCAN": -3.33, "PBEsol": -3.29, "RPBE": -3.18}, {"member": "Ti", "note": "In r²SCAN, PBEsol and RPBE, on the faces, the cell without the guest is magnetic, and the guest can change its moments. ", "r²SCAN": 0.56, "PBEsol": 0.7, "RPBE": 0.48}, {"member": "Mn", "r²SCAN": 0.29, "PBEsol": 0.38, "RPBE": 0.33}, {"member": "Co", "r²SCAN": 0.04, "PBEsol": 0.1, "RPBE": 0.08}, {"member": "Ni", "note": "In r²SCAN, PBEsol and RPBE, on the faces, the cell without the guest is magnetic, and the guest can change its moments. ", "r²SCAN": 0.14, "PBEsol": 0.22, "RPBE": 0.24}, {"member": "Cu", "note": "In r²SCAN, PBEsol and RPBE, on the faces, the cell without the guest is magnetic, and the guest can change its moments. ", "r²SCAN": 0.15, "PBEsol": 0.13, "RPBE": 0.14}, {"member": "Mo", "note": "In r²SCAN, PBEsol and RPBE, on the faces, the cell without the guest is magnetic, and the guest can change its moments. ", "r²SCAN": -0.11, "PBEsol": -0.09, "RPBE": -0.1}, {"member": "Ru", "note": "In r²SCAN, PBEsol and RPBE, on the faces, the cell without the guest is magnetic, and the guest can change its moments. ", "r²SCAN": -0.01, "PBEsol": -0.01, "RPBE": -0.02}, {"member": "Ta", "note": "In r²SCAN, PBEsol and RPBE, on the faces, the cell without the guest is magnetic, and the guest can change its moments. ", "r²SCAN": 0.28, "PBEsol": 0.48, "RPBE": 0.19}, {"member": "W", "note": "In r²SCAN, PBEsol and RPBE, on the faces, the cell without the guest is magnetic, and the guest can change its moments. ", "r²SCAN": -0.1, "PBEsol": -0.08, "RPBE": -0.09}], "agreement": {"margin": 0.05, "RPBE against r²SCAN": {"on_each_member's_sign": {"agree": 15, "disagree": 0, "too_close_to_tell": 2}, "on_each_pair's_order": {"agree": 128, "disagree": 0, "too_close_to_tell": 8}, "mean_difference": 0.0376, "mean_absolute_difference_as_percent_of_the_mean_size": 8.7, "mean_absolute_difference_in_changes_between_members_as_percent_of_their_mean_size": 7.1}, "PBEsol against r²SCAN": {"on_each_member's_sign": {"agree": 13, "disagree": 0, "too_close_to_tell": 3}, "on_each_pair's_order": {"agree": 109, "disagree": 1, "too_close_to_tell": 10}, "mean_difference": -0.0175, "mean_absolute_difference_as_percent_of_the_mean_size": 14.4, "mean_absolute_difference_in_changes_between_members_as_percent_of_their_mean_size": 14.0}}}, {"quantity": "change in the ideal work of separation, in eV for each guest, when the interface is parted into two free faces, with the guest on the face of the other material", "methods_and_checks": [{"for": ["H", "B", "C", "N", "F", "P", "S", "Cl", "Ti", "Ni", "Cu", "Mo", "Ru", "Ta", "W"], "about": "r²SCAN relaxations, from a learned potential's search, with the other methods as single points on those structures, scaled to their own lattices. They're at 0 K, with one guest in a small periodic cell. In our tests on 6 cases at interfaces, twice the area moved the lowest segregation energy by 0.04 eV on average (8% of the mean size, and at most 0.11 eV), and the change in the work of separation by 0.07 eV on average (8% of the mean size, and at most 0.18 eV). Harder searches on other potentials found a form over 0.05 eV lower, in the bulk or at the interface, in none of 20 random cases, and on the faces in 4 of 20. None of those tests had a compound wire or SiO2. This sort missed its lab check, of the sign of a guest's effect on adhesion. With the guest in the lowest form that counted on either face, r²SCAN (in some cases r²SCAN+rVV10) had the right sign in 12 of 13 cases where it lowers a measured adhesion, and in 6 of 11 where it raises one (3 of 11 before we found values on oxides' faces unsound, and stopped counting them). With the guest kept on the wire's face those were 9 of 13 and 9 of 11. Most of the measurements are loose, and a bare face can be far more reactive than a real one."}, {"for": ["Mn", "Co"], "about": "r²SCAN relaxations, from a learned potential's search, with the other methods as single points on those structures, scaled to their own lattices. They're at 0 K, with one guest in a small periodic cell. In our tests on 6 cases at interfaces, twice the area moved the lowest segregation energy by 0.04 eV on average (8% of the mean size, and at most 0.11 eV), and the change in the work of separation by 0.07 eV on average (8% of the mean size, and at most 0.18 eV). Harder searches on other potentials found a form over 0.05 eV lower, in the bulk or at the interface, in none of 20 random cases, and on the faces in 4 of 20. None of those tests had a compound wire or SiO2. This sort missed its lab check, of the sign of a guest's effect on adhesion. With the guest in the lowest form that counted on either face, r²SCAN (in some cases r²SCAN+rVV10) had the right sign in 12 of 13 cases where it lowers a measured adhesion, and in 6 of 11 where it raises one (3 of 11 before we found values on oxides' faces unsound, and stopped counting them). With the guest kept on the wire's face those were 9 of 13 and 9 of 11. Most of the measurements are loose, and a bare face can be far more reactive than a real one."}], "members": [{"member": "H", "note": "In PBEsol, at the interface, there's no value. Another form or spin state lies over 0.05 eV below r²SCAN's lowest there, in that method. In r²SCAN, PBEsol and RPBE, on the faces, the cell without the guest is magnetic, and the guest can change its moments. ", "r²SCAN": -2.67, "RPBE": -2.58}, {"member": "B", "note": "In r²SCAN, PBEsol and RPBE, on the faces, the cell without the guest is magnetic, and the guest can change its moments. "}, {"member": "C", "note": "In r²SCAN, PBEsol and RPBE, on the faces, the cell without the guest is magnetic, and the guest can change its moments. "}, {"member": "N", "note": "In r²SCAN, PBEsol and RPBE, on the faces, the cell without the guest is magnetic, and the guest can change its moments. ", "r²SCAN": -0.99, "PBEsol": -1.98, "RPBE": -2.0}, {"member": "F", "note": "A form on the faces that relaxed about 1.7 eV lower isn't counted, since in it the guest has sunk into the other material, or displaced one of its atoms. A form on the AlN that relaxed about 2.0 eV lower than the one given there isn't counted, since in it the guest has sunk into the other material, or displaced one of its atoms. In r²SCAN, PBEsol and RPBE, on the faces, the cell without the guest is magnetic, and the guest can change its moments. ", "r²SCAN": -1.65, "PBEsol": -1.84, "RPBE": -1.96}, {"member": "P", "note": "In r²SCAN, PBEsol and RPBE, on the faces, the cell without the guest is magnetic, and the guest can change its moments. ", "r²SCAN": -0.88, "PBEsol": -2.11, "RPBE": -1.17}, {"member": "S", "note": "In r²SCAN, PBEsol and RPBE, on the faces, the cell without the guest is magnetic, and the guest can change its moments. ", "r²SCAN": -0.26, "PBEsol": -1.94, "RPBE": -0.91}, {"member": "Cl", "note": "In r²SCAN, PBEsol and RPBE, on the faces, the cell without the guest is magnetic, and the guest can change its moments. ", "r²SCAN": -2.37, "PBEsol": -2.57, "RPBE": -2.55}, {"member": "Ti", "note": "In r²SCAN, PBEsol and RPBE, on the faces, the cell without the guest is magnetic, and the guest can change its moments. ", "RPBE": -2.18}, {"member": "Mn", "r²SCAN": -1.11, "PBEsol": -1.39, "RPBE": -1.05}, {"member": "Co", "r²SCAN": -0.83, "PBEsol": -0.81, "RPBE": -0.58}, {"member": "Ni", "note": "In r²SCAN, PBEsol and RPBE, on the faces, the cell without the guest is magnetic, and the guest can change its moments. ", "r²SCAN": -0.86, "PBEsol": -0.69, "RPBE": -0.53}, {"member": "Cu", "note": "In r²SCAN, PBEsol and RPBE, on the faces, the cell without the guest is magnetic, and the guest can change its moments. ", "r²SCAN": 0.09, "PBEsol": -0.34, "RPBE": -0.06}, {"member": "Mo", "note": "In r²SCAN, PBEsol and RPBE, on the faces, the cell without the guest is magnetic, and the guest can change its moments. ", "r²SCAN": -0.35, "PBEsol": -1.43, "RPBE": -0.96}, {"member": "Ru", "note": "In r²SCAN, PBEsol and RPBE, on the faces, the cell without the guest is magnetic, and the guest can change its moments. ", "r²SCAN": 0.56, "PBEsol": 0.05, "RPBE": 0.31}, {"member": "Ta", "note": "In r²SCAN, PBEsol and RPBE, on the faces, the cell without the guest is magnetic, and the guest can change its moments. ", "r²SCAN": -0.62, "PBEsol": -1.72, "RPBE": -1.25}, {"member": "W", "note": "In r²SCAN, PBEsol and RPBE, on the faces, the cell without the guest is magnetic, and the guest can change its moments. ", "r²SCAN": -0.16, "PBEsol": -1.19, "RPBE": -0.74}]}]}